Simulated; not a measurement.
{"step": "Mo(N(CH3)2)2* → Mo(CH3NCH2)(N(CH3)2)* + H*", "face": "Mo(110)", "about": "Part of a network of reactions for the thermal atomic layer deposition of Mo on itself. The slab was cut from the crystal at rev-vdW-DF2's lattice (a = 3.149 Å), and is 6.7 Å thick, with its lowest 50% of atoms held. In rev-vdW-DF2's tests of this slab with Cl, CO and an adatom, a finer k-mesh than the energies' moved an energy of adsorption by up to 0.03 eV (1.5%), a wider cell (where the site was the same) by 0.02 eV (0.8%), and more held layers by 0.02 eV (0.9%), where the percentages are of those energies' mean size. ", "method": "Plane-wave PAW DFT in our DFT code. rev-vdW-DF2 made the structures and vibrations, from starts that learned potentials proposed, and r²SCAN+rVV10, optB88-vdW and RPBE are single points on those structures. optB88-vdW is close kin to rev-vdW-DF2, so their agreement shows little, and RPBE has no dispersion, so it binds large fragments too weakly. A star marks what is adsorbed. Each fragment is alone in its cell on a clean face, where a film that grows is crowded and rough. Energies are electronic, with no zero-point energy unless they say so. The slab is Mo64, with its lowest 32 atoms held, in a cell of 1.12 nm² by 25 Å, with a dipole correction. Its k-mesh is 2×2 shifted for structures and 3×3 for energies, which are extrapolated from a Gaussian smearing of 0.2 eV. Each energy had a search for lower electronic states. rev-vdW-DF2's also tested for a magnet, and the other methods have spin only where it found one. Wavenumbers are with the slab held still, so by the reduced mass the stretch of a bond to one of its atoms is too low, by up to about half where that atom is much the lighter. Reactants and products are each at their lowest found, and apart, from runs that aren't among those timed here. Atoms count as bonded within 1.22 times the sum of their covalent radii plus 0.1 Å, and hollows of different stacking aren't told apart.", "search": "The learned potential PET-MAD began 18 scans and 40 guesses with the bonds half made, and refined the lowest, which it also tried at 24 other places. DFT tried 2 of the lowest paths, and a lower one may exist. Moves between sites and conformers are taken to be faster than the step. One calculator jumped between all these structures, which is the likely cause of any warning on its trajectory's energy.", "known_errors": ["Against 15 barriers of small molecules on Ru, Rh, Ir and NiAl, derived from measurements (three are those of functionals that match molecular beams, one of them RPBE), the mean absolute error was 0.41 eV (46% of the mean size) in rev-vdW-DF2, 0.50 (55%) in r²SCAN+rVV10, 0.35 (39%) in optB88-vdW and 0.16 (18%) in RPBE. On average rev-vdW-DF2 put the 7 from the gas 0.56 eV (77%) too low, the 5 splittings on the surface 0.29 eV (31%) too low and the 3 recombinations 0.28 eV (22%) too high. In rev-vdW-DF2, 29 differences between them of over 0.2 eV (0.87 on average) were 58% off, and 86% had the right sign. So rev-vdW-DF2 missed our pass mark (0.2 eV and 25%, with differences under 50% off and 85% right in sign). RPBE met it. Trends between faces are barely tested. No measured case had a halogen, a precursor or a large ligand, or was on Mo or a silicide.", "In all 26 whole reactions that were checked against tabulated enthalpies (of metal halides, carbonyls and RuO₄), all four methods put the way from the gaseous precursor to the film too far uphill, by a mean 1.6 to 1.9 eV a molecule (47% to 57% of the mean size). Their spread doesn't show this error, and how it's shared among the steps is unknown.", "A random 162 steps were searched again on PET-MAD alone, about three times as hard and from another seed. In rev-vdW-DF2 its top was over 0.1 eV lower (about 14% of a typical barrier) in 24, and that much higher in 11. Only 10 of the lower ones were converged saddles that lead to the products, and those were at most 0.5 eV lower.", "As a test of the program alone, VASP made r²SCAN+rVV10 single points on the same structures for 1099 steps of smaller fragments without spin. Its barriers differed from our DFT code's by a mean 0.004 eV (0.6% of their mean size), and by at most 0.03."], "outcome": "The top is a saddle that was converged on DFT's forces, with a negative curvature along its mode. DFT relaxations from its two sides gave the structures before and after it. Those could stop at 0.05 eV/Å, so either may be a shelf and no true minimum.", "top_above_the_reactants_eV": {"rev-vdW-DF2": 0.82, "r²SCAN+rVV10": 0.84, "optB88-vdW": 0.95, "RPBE": 1.03, "range": "0.21 eV, 23% of their mean size (0.13 eV without RPBE)"}, "reaction_energy_eV": {"rev-vdW-DF2": -0.77, "r²SCAN+rVV10": -0.88, "optB88-vdW": -0.64, "RPBE": -0.55, "range": "0.33 eV, 46% of their mean size (0.24 eV without RPBE)", "signs": "agree"}, "rates": {"about": "By transition-state theory, at kT/h over the highest in free energy of the top and the two sides, with no tunnelling, diffusion or count of equivalent paths. Where two fragments meet, a constant is per site, and is to be multiplied by both coverages. The adsorbate's atoms vibrate harmonically on a rigid slab, with imaginary modes and those under 50 cm⁻¹ raised to that, which understates the entropy of what is loosely bound.", "°C": [200, 300, 400], "forward": {"rev-vdW-DF2_zero_point_change_to_the_top_eV": -0.19, "rev-vdW-DF2_prefactor_over_the_top_at_300_°C_per_s": "1.7e+12", "log10_rate_constant_per_s": {"rev-vdW-DF2": [5.5, 6.7, 7.5], "r²SCAN+rVV10": [5.3, 6.5, 7.4], "optB88-vdW": [4.1, 5.6, 6.6], "RPBE": [3.3, 4.9, 6.0], "range": [2.2, 1.8, 1.5], "range_without_RPBE": [1.4, 1.1, 0.9]}}, "backward": {"rev-vdW-DF2_zero_point_change_to_the_top_eV": -0.02, "rev-vdW-DF2_prefactor_over_the_top_at_300_°C_per_s": "8.4e+12", "log10_rate_constant_per_s": {"rev-vdW-DF2": [-3.9, -0.9, 1.2], "r²SCAN+rVV10": [-5.3, -2.0, 0.2], "optB88-vdW": [-3.8, -0.9, 1.2], "RPBE": [-3.7, -0.8, 1.3], "range": [1.6, 1.2, 1.1], "range_without_RPBE": [1.5, 1.1, 1.0]}}}, "in_rev-vdW-DF2": {"apart": {"Mo(N(CH3)2)2*": "Mo to 4 Mo; N to 1 Mo (×2)", "Mo(CH3NCH2)(N(CH3)2)*": "Mo to 4 Mo; C to 3 Mo; H to 1 Mo; N to 1 Mo (×2)", "H*": "H to 3 Mo"}, "along_the_path": {"before": {"eV_against_the_top_on_the_structures_mesh": -0.79, "parting_C2–H5_Å": 1.1, "bonded": "Mo to 4 Mo; N to 1 Mo (×2)"}, "top": {"eV_against_the_top_on_the_structures_mesh": 0.0, "parting_C2–H5_Å": 1.37, "bonded": "Mo to 4 Mo; C to 2 Mo; H to 1 Mo (×2); N to 1 Mo (×2)"}, "after": {"eV_against_the_top_on_the_structures_mesh": -1.48, "parting_C2–H5_Å": 2.95, "bonded": "Mo to 4 Mo; C to 3 Mo; H to 1 Mo; H to 3 Mo; N to 1 Mo (×2)"}}, "at_the_top": {"bonds_to_the_slab_Å": {"Mo1–Mo(s)": [2.39, 2.5, 2.9, 2.91], "C2–Mo(s)": [2.48, 2.7], "H4–Mo(s)": [2.03], "H5–Mo(s)": [1.83], "N6–Mo(s)": [2.19], "N15–Mo(s)": [2.21]}, "own_bonds_Å": {"C2–H4": 1.17, "C2–H5": 1.37, "Mo1–N6": 2.17, "C2–N6": 1.47, "N6–C7": 1.47, "Mo1–N15": 2.15, "C11–N15": 1.48, "N15–C16": 1.48}, "bader_charge_e": -0.85, "bader_charges_e": {"Mo1": 0.52, "C2": 0.08, "N6": -1.1, "C7": 0.29, "C11": 0.29, "N15": -1.1, "C16": 0.29}, "work_function_eV": {"clean": 4.84, "with_it": 3.72}, "d_band_centre_of_the_bonded_atoms_when_clean_eV": -0.21, "largest_move_of_a_slab_atom_Å": 0.22, "wavenumbers_cm-1": "934i 78 95 111 135 145 160 174 206 224 232 241 256 257 274 289 371 396 414 493 550 739 858 891 904 983 992 1054 1056 1085 1091 1106 1108 1177 1181 1364 1382 1387 1402 1417 1418 1420 1430 1431 1463 1652 2124 2834 2854 2858 2868 2904 2906 2919 2970 2977 3000", "structure_Å": "Mo1 0.00 0.00 1.90; C2 1.18 -2.94 2.12; H3 0.83 -3.35 3.09; H4 2.17 -3.57 2.02; H5 -0.06 -2.73 1.58; N6 1.52 -1.52 2.17; C7 2.52 -1.24 3.22; H8 2.79 -0.17 3.19; H9 3.44 -1.83 3.04; H10 2.13 -1.50 4.22; C11 -1.25 2.53 3.14; H12 -0.39 3.02 2.67; H13 -2.10 3.24 3.17; H14 -0.98 2.28 4.19; N15 -1.63 1.31 2.40; C16 -2.70 0.63 3.16; H17 -3.61 1.26 3.18; H18 -2.95 -0.33 2.69; H19 -2.38 0.45 4.20; Mo(s) -0.94 -1.18 0.05; Mo(s) -1.87 1.46 0.21; Mo(s) 1.92 -1.16 0.05; Mo(s) 0.93 1.40 0.05; Mo(s) 0.05 -3.71 0.04; Mo(s) 2.75 -3.77 0.09"}}, "run_times": ["a search for a fragment's poses with the learned potential PET-MAD (83 atoms): 310 s on 16 vCPUs (AMD EPYC).", "a search for a step's saddles with the learned potential PET-MAD (83 atoms): 559 s on 16 vCPUs (AMD EPYC).", "rev-vdW-DF2 search for a saddle and its ends in our DFT code, with the learned potential PET-MAD choosing the steps (83 atoms): 612 s on 16 vCPUs (AMD EPYC).", "rev-vdW-DF2 relaxation of a slab in our DFT code (64 atoms): 29 s on 16 vCPUs (AMD EPYC).", "rev-vdW-DF2 single point on a slab in our DFT code, with a search for lower electronic states, 3 runs (64 to 83 atoms): 20 to 281 s each on 16 vCPUs (AMD EPYC).", "r²SCAN+rVV10 single point on a slab in our DFT code, with a search for lower electronic states, 2 runs (64 to 83 atoms): 133 to 166 s each on 16 vCPUs (AMD EPYC).", "optB88-vdW single point on a slab in our DFT code, with a search for lower electronic states, 2 runs (64 to 83 atoms): 41 to 49 s each on 16 vCPUs (AMD EPYC).", "RPBE single point on a slab in our DFT code, with a search for lower electronic states, 2 runs (64 to 83 atoms): 39 to 45 s each on 16 vCPUs (AMD EPYC).", "rev-vdW-DF2 force constants of an adsorbate by finite differences in our DFT code, 4 runs (83 atoms): 402 to 513 s each on 16 vCPUs (AMD EPYC)."]}